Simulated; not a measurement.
{"formula": "Ag2GaBO4", "space_group": "I-4", "property": "point defect", "of": {"defect": "Ag on Ga's site"}, "method": {"name": "DD-RSH-CAM supercell at one k-point, with the atoms held where r²SCAN left them after a search in PBEsol, and corrected for its size", "program": "VASP 6.6.1, with our DFT code for the band gap and the permittivities, and pydefect 0.10.1 for the correction", "known_error": "This sort of defect wasn't checked systematically, but donors' levels deeper than 0.1 eV were 0.4 eV from measured ones on average, and anion vacancies' 0.2 eV."}, "notes": ["Charges from 0 to −4 were calculated, in a supercell of 64 atoms whose images lie 9.8 Å apart. There, at one mean-value k-point, away from Γ, VASP relaxed 18 defect structures with PBEsol, and then, with r²SCAN, the best at each charge that the defect held. A relaxation stops, often at its first step in the second functional, once it is predicted to gain under 4 meV more in the first or 8 meV in the second, and that gain is counted. One that runs out of steps may have up to 50 meV left. The size correction (after Kumagai and Oba) uses a static permittivity of 10.7 to 11.7 by axis.", "VASP then ran DD-RSH-CAM on four of the defect's structures and on the perfect cell, with the atoms held. Those are the states that were stable in r²SCAN or might become so, with any other spin that lay lowest in PBEsol but that neither of the two could hold, and the hybrid hasn't tested any other charge. The valence-band top is the perfect cell's highest level, moved by r²SCAN's step from its k-point to the true top, and the gap of 3.2 eV is DD-RSH-CAM's by our DFT code. DD-RSH-CAM's share of exact exchange falls from 100% at short range to 22% at long range, which is the inverse of the crystal's electronic permittivity, and is half way between at 0.3 Å.", "Each charge's spin was chosen at a k-point that splits degenerate levels, and in PBEsol unless another came close there, so a higher one may be the true one. Only the nearest neighbours are listed, so longer bonds may be left out.", "In our tests on nine oxides of Zn, Cd or main-group metals, DD-RSH-CAM's gap was always wider than the measured one, by 0.7 eV on average. So this gap may be too wide, and levels may lie nearer one edge or both than is given.", "The remaining notes are on the crystal's structure and ground state.", "r²SCAN puts Cu's and Ag's filled d levels too high, so such a compound's gap is typically 0.8 to 1.5 eV too narrow, and can close."], "caution": "Some of these results are doubtful; see the notes after them.", "values": {"host_band_gap_eV": 3.21, "stable_charges": [0, -1, -2], "further_charges_may_be_stable": true, "transition_levels": [{"charges": "0/-1", "above_valence_band_eV": 1.84, "below_conduction_band_eV": 1.37}, {"charges": "-1/-2", "above_valence_band_eV": 2.69, "below_conduction_band_eV": 0.52}]}, "structure": {"cell": {"a": 4.894, "c": 7.507}, "sites": [["Ag", "2a", 0, 0, 0], ["Ag", "2c", 0, 0.5, 0.25], ["Ga", "2b", 0, 0, 0.5], ["B", "2d", 0, 0.5, 0.75], ["O", "8g", 0.1277, 0.2842, 0.6385]], "relaxed_in": "r²SCAN", "starting_structure": "a calculated one from the Alexandria database"}, "ground_state": {"method": "r²SCAN", "program": "our DFT code", "energy_above_hull_meV_per_atom": 77, "magnetic_order": "none"}, "notes_on_the_results": {"notes": ["As the Fermi level rises through the gap, the defect's charge goes from 0 to −1, then −2. (0/−1) lies 1.84 eV above the valence-band top and 1.37 eV below the conduction-band bottom. (−1/−2) lies 2.69 eV above the valence-band top and 0.52 eV below the conduction-band bottom. No positive state was found to be stable in the gap.", "Counting from the valence-band top, the study from r²SCAN's energies, in HSE06's gap of 2.1 eV, has (0/−1) at 1.40 eV. That puts (0/−1) 0.67 eV below HSE06's conduction-band bottom.", "At a charge of −2, it has 4 O at 2.01 to 2.37 Å, where Ga had 4 O at 1.85 Å, and lies 0.6 Å off the site. At a charge of −1, with one unpaired electron and 59% of the atoms' spin on one Ag and two O, it has 4 O at 2.06 to 2.38 Å, where Ga had 4 O at 1.85 Å, and lies 0.6 Å off the site. At a charge of 0, with two unpaired electrons and 73% of the atoms' spin on two Ag and four O, it has 4 O at 2.09 to 2.25 Å, where Ga had 4 O at 1.85 Å, and lies 0.4 Å off the site.", "Where Ag has a partly filled d or f shell, its levels are less sure, since its structures and spins come from semilocal functionals, and a hybrid too can misplace such a shell. No run was made at a positive charge, since the search stops where PBEsol shows no level of the defect's own for more holes, so such a state isn't ruled out."]}, "run_times": {"this_property": ["Our DFT code, r²SCAN DFPT permittivity and Born charges with their ground state (8 atoms, 245 k-points, further k-points of its own for the field's response): 79 s on 4 vCPUs (Intel Xeon Platinum 8488C).", "Our DFT code, RPA@r²SCAN dielectric matrix at one q-point with its ground state (8 atoms, 9 k-points, 807 empty bands, 150 eV screening cutoff): 12 s on 4 vCPUs (AMD EPYC).", "Our DFT code, DD-RSH-CAM single point (8 atoms, 6×6×6 k-mesh): 44 s on 16 vCPUs (Intel Xeon 6975P-C).", "Our DFT code, DD-RSH-CAM's screened stand-in single point with band energies (8 atoms, 6×6×6 k-mesh, bands at 2 k-points): 51 s on 16 vCPUs (Intel Xeon).", "Our DFT code, r²SCAN single point (8 atoms, 5×5×5 k-mesh): 5 s on 4 vCPUs (Intel Xeon 6975P-C).", "Our DFT code, HSE06 single point with band energies (8 atoms, 6×6×6 k-mesh, bands at 2 k-points): 30 s on 16 vCPUs (AMD EPYC).", "Our DFT code, r²SCAN single point with band energies (8 atoms, 6×6×6 k-mesh, bands at 4 k-points): 11 s on 4 vCPUs (Intel Xeon Platinum 8175M).", "Our DFT code, r²SCAN DFPT Γ-point phonons, permittivity and Born charges with their ground state (8 atoms, 245 k-points, further k-points of its own for the field's response): 1.9 min on 4 vCPUs (Intel Xeon 6975P-C).", "pydefect, finite-size charge corrections, 35 runs: 2 to 3 s each on 4 vCPUs, summing to 78 s.", "Its runs, timed or not, include those on the perfect crystal, and the semilocal search for the defect's structures."]}}